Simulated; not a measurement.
{"formula": "SrTiF6", "space_group": "Fm-3m", "property": "infrared spectrum", "method": {"name": "r²SCAN, from the harmonic vibrations at Γ and the Born charges", "program": "dft", "known_error": "In our tests of r²SCAN on 200 measured infrared and Raman lines of 41 crystals, half of the frequencies were within 1.6% and nine in ten within 7%, soft ones worst, but no intensity was compared with a measurement."}, "notes": ["By symmetry, the optical modes are A1g + Eg + T2g, seen in Raman spectra alone; 3T1u, seen in infrared spectra alone; and T1g + T2u, seen in neither.", "Only a few kinds of bond are examined in naming a mode's motion, so it may also stretch others.", "The lines are at their harmonic, transverse frequencies, and a negative one is imaginary. Stability away from Γ wasn't calculated. Intensities are areas, averaged over directions and for a mole of the formula as it's written. A relative one has the largest as 100, and is null where symmetry forbids the line. Only the main shares of the kinetic energy are given.", "The remaining notes are on the crystal's structure and ground state.", "The gap of a halide in r²SCAN is typically 25 to 35% too narrow, by our tests."], "caution": "Some of these results are doubtful; see the notes after them.", "structure": {"cell": {"a": 8.571}, "sites": [["Sr", "4a", 0, 0, 0], ["Ti", "4b", 0.5, 0.5, 0.5], ["F", "24e", 0.2817, 0, 0]], "relaxed_in": "r²SCAN", "starting_structure": "a calculated one, made by putting other elements into a structure from the Materials Project or the Crystallography Open Database and relaxing it with the learned potential PET-OMat"}, "values": {"infrared_active_lines": 3, "strongest_line_cm-1": 549, "its_intensity_km_per_mol": 2895, "total_intensity_km_per_mol": 3442, "highest_polar_longitudinal_frequency_cm-1": 685, "lines": [{"frequency_cm-1": -14, "symmetry": "T1g", "relative_intensity": null, "raman_active": false, "kinetic_energy": "F 100%", "motion": "turns TiF₆ groups"}, {"frequency_cm-1": 135, "symmetry": "T2u", "relative_intensity": null, "raman_active": false, "kinetic_energy": "F 100%", "motion": "bends TiF₆ groups"}, {"frequency_cm-1": 152, "symmetry": "T1u", "relative_intensity": 19, "raman_active": false, "kinetic_energy": "Sr 55%, F 44%"}, {"frequency_cm-1": 263, "symmetry": "T2g", "relative_intensity": null, "raman_active": true, "kinetic_energy": "F 100%", "motion": "bends TiF₆ groups"}, {"frequency_cm-1": 299, "symmetry": "T1u", "relative_intensity": 0, "raman_active": false, "kinetic_energy": "F 54%, Ti 36%", "motion": "bends TiF₆ groups"}, {"frequency_cm-1": 486, "symmetry": "Eg", "relative_intensity": null, "raman_active": true, "kinetic_energy": "F 100%", "motion": "stretches Ti–F antisymmetrically"}, {"frequency_cm-1": 549, "symmetry": "T1u", "relative_intensity": 100, "raman_active": false, "kinetic_energy": "F 56%, Ti 44%", "motion": "stretches Ti–F antisymmetrically"}, {"frequency_cm-1": 643, "symmetry": "A1g", "relative_intensity": null, "raman_active": true, "kinetic_energy": "F 100%", "motion": "stretches Ti–F symmetrically"}]}, "ground_state": {"method": "r²SCAN", "program": "dft", "energy_above_hull_meV_per_atom": 14, "magnetic_order": "none"}, "notes_on_the_results": {"notes": ["The Born charges, as means over directions and each element's atoms, are 2.72 for Sr, 4.42 for Ti and −1.19 for F. A line's dipole needn't follow from the mean Born charges, since their principal values run from −2.41 to −0.58 for F. A flat surface's strongest phonon polariton, at which the permittivity is −1, lies at 642 cm⁻¹.", "The lowest vibration at Γ, at 14i cm⁻¹, is too near zero to tell whether the crystal would distort.", "The remaining notes are on the crystal's structure and ground state.", "The crystal lies 14 meV per atom above another structure of this formula, one built by analogy with a form of BaTiF₆, in space group R-3m."]}, "run_times": {"this_property": ["r²SCAN DFPT Γ-point phonons, permittivity and Born charges with their ground state (8 atoms, 4×4×4 k-mesh, further k-points of its own for the field's response): 27 s on 4 vCPUs (AMD EPYC)."]}}